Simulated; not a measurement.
{"formula": "C18H16BrFO2", "space_group": "P1", "property": "relaxed structure and formation energy", "method": {"name": "r²SCAN+rVV10", "program": "dft", "known_error": "On molecular and organic crystals with hydrogen in our tests, none with a Hubbard U, it put 14 formation energies 0.1 eV per atom below their measured enthalpies, and made volumes 5% too small, on average. Its competing phases and elements may have used any of our builds. Put on one zero, their energies agreed within 0.13 meV per atom in nine of ten, but about one magnetic run in fifty ended in another state."}, "notes": ["The hull is built from a list of measured and predicted phases of these elements, in the same method. Most of those were relaxed by a learned potential and then loosely by DFT, which in a few left the potential's cell as it was.", "The formation energy leaves out zero-point energy, which matters with so much hydrogen.", "The cohesive energy is relative to free atoms, and not to free molecules.", "An organic compound can lie far above the hull and still keep, since its bonds change only over high barriers.", "The groups are judged by their atoms' distances, and leave out bonds to metals.", "A label such as C1 counts that element's sites, in the structure's order.", "The formation energy is relative to graphite, H₂ molecules, O₂ molecules, solid Br₂ and F₂ molecules.", "Our list of phases has no other structure of this formula, so none was compared.", "In a crystal of molecules, the gap in r²SCAN+rVV10 was typically 35 to 45% narrower than by G₀W₀ in our tests."], "values": {"formation_energy_eV_per_atom": -0.151, "energy_above_hull_meV_per_atom": 222, "cohesive_energy_eV_per_atom": 5.0, "band_gap_eV": 4.06, "gap_is_direct": false, "least_direct_gap_eV": 4.12, "density_g_per_cm3": 1.57, "volume_Å3_per_atom": 10.14, "magnetic_order": "none", "covalent_groups_of_non_metals_per_formula_unit": {"C18H16BrFO2": 1}, "dimensions_of_bonding": 0, "is_polar": true, "nearest_neighbours_Å": {"C–H": 1.08, "C–O": 1.21, "C–C": 1.39, "C–F": 1.41, "C–Br": 1.9}, "neighbours": {"C1, C2, C6, C7, C10, C15, C16, C18, C20, C23, C24, C25, C28, C30, C33, C34, C35 and C36": "1 H at 1.08 to 1.09 Å and 2 C at 1.39 to 1.40 Å (C–C–C 119 to 121°)", "C3 and C19": "3 H at 1.09 Å and 1 O at 1.44 Å", "C4 and C11": "2 H at 1.09 Å (110 to 111° apart), 1 F at 1.41 Å and 1 C at 1.50 Å (F–C–C 108 to 110°)", "C5 and C8": "2 C at 1.39 Å (121° apart) and 1 Br at 1.90 Å", "C9 and C22": "2 H at 1.08 Å (115 to 116° apart) and 2 C at 1.49 to 1.51 Å (C–C–C 63°)", "C12 and C32": "2 O at 1.21 to 1.34 Å (123° apart) and 1 C at 1.50 Å", "C13, C14, C26 and C31": "4 C at 1.49 to 1.57 Å", "C17, C21, C27 and C29": "3 C at 1.39 to 1.50 Å", "H1, H2, H3, H4, H5, H6, H7, H8, H9, H10, H11, H12, H13, H14, H15, H16, H17, H18, H19, H20, H21, H22, H23, H24, H25, H26, H27, H28, H29, H30, H31 and H32": "1 C at 1.08 to 1.09 Å", "O1 and O4": "1 C at 1.21 Å", "O2 and O3": "2 C at 1.34 to 1.44 Å (115° apart)", "Br1 and Br2": "1 C at 1.90 Å", "F1 and F2": "1 C at 1.41 Å"}, "lowest_mixture_of_other_formulas": [{"formula": "C", "share_of_atoms": 0.408}, {"formula": "CH4", "space_group": "I-43m", "share_of_atoms": 0.329, "formation_energy_eV_per_atom": -0.258, "structure_is_from": "the Materials Project"}, {"formula": "(H3O)Br", "space_group": "R3m", "share_of_atoms": 0.132, "formation_energy_eV_per_atom": -0.827, "structure_is_from": "the Materials Project"}, {"formula": "(H3O)F", "space_group": "Pnma", "share_of_atoms": 0.132, "formation_energy_eV_per_atom": -1.363, "structure_is_from": "the Materials Project"}], "energy_above_that_mixture_meV_per_atom": 222}, "structure": {"cell": {"a": 6.564, "b": 8.542, "c": 14.167, "alpha": 87.9, "beta": 82.8, "gamma": 77.88}, "sites": [["C", "1a", 0, 0, 0], ["C", "1a", 0.0084, 0.5023, 0.9761], ["C", "1a", 0.0692, 0.9632, 0.3661], ["C", "1a", 0.104, 0.4061, 0.322], ["C", "1a", 0.1425, 0.4392, 0.8139], ["C", "1a", 0.1783, 0.4515, 0.9076], ["C", "1a", 0.309, 0.7809, 0.5662], ["C", "1a", 0.399, 0.792, 0.6484], ["C", "1a", 0.426, 0.7045, 0.9985], ["C", "1a", 0.4389, 0.7247, 0.4841], ["C", "1a", 0.4853, 0.811, 0.1578], ["C", "1a", 0.5708, 0.4682, 0.0987], ["C", "1a", 0.5627, 0.7713, 0.0553], ["C", "1a", 0.6192, 0.5911, 0.0255], ["C", "1a", 0.6146, 0.7485, 0.6501], ["C", "1a", 0.624, 0.9842, 0.9341], ["C", "1a", 0.6559, 0.6813, 0.4831], ["C", "1a", 0.6665, 0.146, 0.5423], ["C", "1a", 0.6959, 0.2261, 0.1753], ["C", "1a", 0.6881, 0.2582, 0.4701], ["C", "1a", 0.6943, 0.8817, 0.0076], ["C", "1a", 0.7166, 0.527, 0.3253], ["C", "1a", 0.7416, 0.6928, 0.5673], ["C", "1a", 0.7404, 0.0936, 0.8939], ["C", "1a", 0.7732, 0.5245, 0.8574], ["C", "1a", 0.7916, 0.6289, 0.3922], ["C", "1a", 0.8036, 0.5395, 0.9519], ["C", "1a", 0.8111, 0.1124, 0.6079], ["C", "1a", 0.8558, 0.3368, 0.4615], ["C", "1a", 0.8834, 0.8908, 0.0402], ["C", "1a", 0.8922, 0.4474, 0.3796], ["C", "1a", 0.9182, 0.7435, 0.3455], ["C", "1a", 0.9286, 0.1018, 0.9269], ["C", "1a", 0.9414, 0.4748, 0.7877], ["C", "1a", 0.9769, 0.1919, 0.6009], ["C", "1a", 0.9994, 0.3032, 0.5284], ["H", "1a", 0.0369, 0.5107, 0.0493], ["H", "1a", 0.0184, 0.188, 0.8962], ["H", "1a", 0.0897, 0.167, 0.6521], ["H", "1a", 0.1002, 0.027, 0.4259], ["H", "1a", 0.1104, 0.4699, 0.2544], ["H", "1a", 0.13, 0.3637, 0.5235], ["H", "1a", 0.1449, 0.0073, 0.0271], ["H", "1a", 0.1512, 0.2772, 0.3101], ["H", "1a", 0.1409, 0.8164, 0.5655], ["H", "1a", 0.2135, 0.9084, 0.3228], ["H", "1a", 0.2789, 0.6842, 0.0348], ["H", "1a", 0.3361, 0.4208, 0.9274], ["H", "1a", 0.3689, 0.7136, 0.42], ["H", "1a", 0.3912, 0.7284, 0.1914], ["H", "1a", 0.4239, 0.7399, 0.9246], ["H", "1a", 0.4762, 0.9802, 0.9085], ["H", "1a", 0.5372, 0.0839, 0.5471], ["H", "1a", 0.5627, 0.5011, 0.3446], ["H", "1a", 0.6145, 0.8176, 0.1982], ["H", "1a", 0.59, 0.1634, 0.146], ["H", "1a", 0.5742, 0.2828, 0.4195], ["H", "1a", 0.6252, 0.2733, 0.245], ["H", "1a", 0.6158, 0.5501, 0.8368], ["H", "1a", 0.6827, 0.7576, 0.7149], ["H", "1a", 0.6833, 0.1732, 0.8372], ["H", "1a", 0.7593, 0.548, 0.2504], ["H", "1a", 0.7948, 0.0252, 0.6644], ["H", "1a", 0.8474, 0.1468, 0.1792], ["H", "1a", 0.91, 0.6581, 0.5681], ["H", "1a", 0.9376, 0.8146, 0.0989], ["H", "1a", 0.9145, 0.4624, 0.7148], ["H", "1a", 0.9694, 0.0438, 0.3214], ["O", "1a", 0.3976, 0.4691, 0.1406], ["O", "1a", 0.7385, 0.3542, 0.112], ["O", "1a", 0.96, 0.8432, 0.4076], ["O", "1a", 0.9762, 0.748, 0.2608], ["Br", "1a", 0.2214, 0.8659, 0.7613], ["Br", "1a", 0.3729, 0.3679, 0.7192], ["F", "1a", 0.2576, 0.4488, 0.3719], ["F", "1a", 0.3534, 0.9648, 0.161]], "relaxed_in": "r²SCAN+rVV10", "before_relaxation": {"source": "a measured one from the Crystallography Open Database", "space_group": "P1", "cell": {"a": 6.684, "b": 8.707, "c": 14.448, "alpha": 87.39, "beta": 81.59, "gamma": 78.53}, "sites": [["C", "1a", 0, 0, 0], ["C", "1a", 0.0002, 0.5101, 0.9718], ["C", "1a", 0.0708, 0.9603, 0.3617], ["C", "1a", 0.1026, 0.4115, 0.321], ["C", "1a", 0.1389, 0.4453, 0.8156], ["C", "1a", 0.1701, 0.4599, 0.9054], ["C", "1a", 0.3253, 0.7797, 0.5658], ["C", "1a", 0.4061, 0.7926, 0.6445], ["C", "1a", 0.4336, 0.7103, 0.9926], ["C", "1a", 0.449, 0.7231, 0.4849], ["C", "1a", 0.4799, 0.8084, 0.151], ["C", "1a", 0.5622, 0.477, 0.0906], ["C", "1a", 0.5666, 0.7716, 0.0494], ["C", "1a", 0.6155, 0.5985, 0.0193], ["C", "1a", 0.6216, 0.7484, 0.6466], ["C", "1a", 0.6368, 0.9838, 0.9323], ["C", "1a", 0.6621, 0.6799, 0.4829], ["C", "1a", 0.6771, 0.1514, 0.5435], ["C", "1a", 0.6812, 0.2413, 0.1707], ["C", "1a", 0.6939, 0.2613, 0.4708], ["C", "1a", 0.6977, 0.8831, 0.0056], ["C", "1a", 0.7234, 0.5265, 0.329], ["C", "1a", 0.7429, 0.6927, 0.5652], ["C", "1a", 0.7535, 0.0908, 0.894], ["C", "1a", 0.7741, 0.5268, 0.8542], ["C", "1a", 0.7987, 0.6268, 0.3925], ["C", "1a", 0.805, 0.5461, 0.9471], ["C", "1a", 0.8147, 0.119, 0.6044], ["C", "1a", 0.863, 0.3409, 0.4633], ["C", "1a", 0.8793, 0.8927, 0.0375], ["C", "1a", 0.8945, 0.4512, 0.3807], ["C", "1a", 0.9167, 0.7432, 0.3438], ["C", "1a", 0.9409, 0.0999, 0.9295], ["C", "1a", 0.9449, 0.4771, 0.7874], ["C", "1a", 0.9755, 0.1976, 0.5973], ["C", "1a", 0.9977, 0.3082, 0.5261], ["H", "1a", 0.0185, 0.5195, 0.0337], ["H", "1a", 0.02, 0.1726, 0.9047], ["H", "1a", 0.0692, 0.1768, 0.6401], ["H", "1a", 0.0983, 0.0222, 0.4099], ["H", "1a", 0.1002, 0.4711, 0.2627], ["H", "1a", 0.1072, 0.3607, 0.5216], ["H", "1a", 0.1217, 0.0032, 0.0232], ["H", "1a", 0.1333, 0.3009, 0.3063], ["H", "1a", 0.1837, 0.8096, 0.566], ["H", "1a", 0.1983, 0.9133, 0.3252], ["H", "1a", 0.2985, 0.6974, 0.0231], ["H", "1a", 0.3023, 0.4367, 0.9219], ["H", "1a", 0.3901, 0.7135, 0.4314], ["H", "1a", 0.3916, 0.7357, 0.1755], ["H", "1a", 0.4382, 0.7441, 0.9276], ["H", "1a", 0.5157, 0.9785, 0.9091], ["H", "1a", 0.5674, 0.0989, 0.55], ["H", "1a", 0.5892, 0.4999, 0.3485], ["H", "1a", 0.5917, 0.7967, 0.1883], ["H", "1a", 0.5964, 0.1854, 0.1424], ["H", "1a", 0.5985, 0.2819, 0.4288], ["H", "1a", 0.6095, 0.2813, 0.2298], ["H", "1a", 0.6418, 0.547, 0.8378], ["H", "1a", 0.6784, 0.7568, 0.7007], ["H", "1a", 0.7111, 0.157, 0.8453], ["H", "1a", 0.7563, 0.5432, 0.2621], ["H", "1a", 0.801, 0.0435, 0.6513], ["H", "1a", 0.8075, 0.1718, 0.1802], ["H", "1a", 0.8845, 0.6623, 0.5652], ["H", "1a", 0.9227, 0.8254, 0.0857], ["H", "1a", 0.9292, 0.4655, 0.7254], ["H", "1a", 0.985, 0.0261, 0.3219], ["O", "1a", 0.3883, 0.4719, 0.1272], ["O", "1a", 0.7272, 0.3711, 0.1094], ["O", "1a", 0.9656, 0.8381, 0.404], ["O", "1a", 0.9704, 0.7503, 0.261], ["Br", "1a", 0.2342, 0.868, 0.7564], ["Br", "1a", 0.3711, 0.3723, 0.722], ["F", "1a", 0.2585, 0.4471, 0.3695], ["F", "1a", 0.3681, 0.9603, 0.1568]]}}, "measured": ["Measured at an unlisted temperature: a = 6.684 Å, b = 8.707 Å, c = 14.448 Å, α = 87.39°, β = 81.59° and γ = 78.53° (Cao et al., Organic Chemistry Frontiers, 2018; COD 1554425). The relaxed volume is 5.5% smaller. In the measured cell, the relaxed fractional coordinates put every atom but H within 0.19 Å of its measured place, and every H within 0.33 Å. A measured place of H is often rough, above all where it was found with X-rays, which hardly see H and put it too near the atom that it is bonded to."], "notes_on_the_results": {"notes": ["DFT reaches this structure both by itself and after a learned potential has taken the relaxation's first steps. No distortion of lower symmetry was looked for, except any that an order of spins or orbitals brings, so the crystal may be unstable against one.", "Its volume ends 5% smaller than in the measured structure from which it began. The calculation leaves out thermal and zero-point expansion.", "The strongest bonds, judged by their lengths, form separate C₁₈H₁₆O₂BrF groups, and the shortest contact between those is H–F at 2.13 Å. Between atoms other than H it is C–O at 3.11 Å.", "No moments survive from a start with parallel spins.", "The band gap is indirect, from the zone-boundary point k = (0.5, 0.5, 0.5) to the zone-boundary point k = (0.5, 0, 0). The least direct gap lies at a point near k = (0.32, −0.19, 0.15). Here k is in the reciprocal axes of the conventional cell."]}, "run_times": {"relaxation_and_ground_state": ["The learned potential PET-MAD, first guess at the structure, which DFT may not use (76 atoms): 2.0 min on 4 vCPUs (AMD EPYC).", "r²SCAN+rVV10 single point, 2 runs (76 atoms, 12 k-points, spin-polarised): 28 to 34 s each on 16 vCPUs (Intel Xeon).", "r²SCAN+rVV10 relaxation, 4 runs (76 atoms): from 38 s (12 k-points, 8 steps) to 3.6 min (12 k-points, 20 steps) on 16 vCPUs (Intel Xeon), summing to 7.0 min.", "r²SCAN+rVV10 single point with band energies, 3 runs (76 atoms, 18 k-points): from 47 s (bands at 15 k-points) to 2.3 min (bands at 64 k-points) on 16 vCPUs (Intel Xeon), summing to 4.1 min.", "Together these used 3.4 vCPU-hours."]}}